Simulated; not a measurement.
{"formula": "TlCuFeF6", "space_group": "C2", "property": "relaxed structure and formation energy", "method": {"name": "r²SCAN+U (U = 3 eV on Cu and 2.5 eV on Fe)", "program": "our DFT code", "known_error": "On oxides, oxysalts and halides of mono- and divalent Cu in our tests, each left out of the fit of its elements' energies, it missed measured formation enthalpies by 0.02 eV per atom on average. Its competing phases and elements may have used any of our builds. Put on one zero, their energies agreed within 0.13 meV per atom in nine of ten, but about one magnetic run in fifty ended in another state."}, "notes": ["A learned potential took the relaxation's first steps, and DFT finished it. No distortion of lower symmetry was looked for, except any that an order of spins or orbitals brings, so the crystal may be unstable against one.", "The values with spin–orbit coupling rest on a further run, with no atom moved and the spins started along c. All the others leave it out. In our tests on six compounds, our DFT code and VASP differed by 0.01 eV per atom on average in the coupling's effect on the formation energy.", "The hull is built from a list of measured and predicted phases of these elements, in the same method. Most of those were relaxed by a learned potential and then loosely by DFT, which in a few left the potential's cell as it was.", "The energies of the metals with a U, and of O₂, F₂ and Cl₂, each have a shift that is fitted to measured formation enthalpies.", "In our tests on fluorides of Cr and Co, the method favoured the metal's higher valence by about 0.2 eV per metal atom, which bears on the energy above the hull.", "A label such as F1 counts that element's sites, in the structure's order.", "The formation energy is relative to hcp Tl, Cu's fitted energy, Fe's fitted energy and F₂'s fitted energy.", "Our list of phases has no other structure of this formula, so none was compared.", "Its gap is called direct or indirect in the zone of the magnetic cell, which is twice as large as the crystal's primitive cell and folds its bands.", "In our tests on five chlorides and bromides, the gap in r²SCAN with a U was up to 1.5 eV too narrow. We have tested no fluoride, whose gap may be several eV too narrow.", "r²SCAN+U can choose the wrong magnetic order, or give one to a crystal that really has none.", "Where Cu is beyond divalent, the gap and the moments can be false: r²SCAN with a U gave both to LaCuO₃, whose films are paramagnetic metals (Wang et al., arXiv:2504.07369, 2025)."], "caution": "Some of these results are doubtful; see the notes after them.", "values": {"formation_energy_eV_per_atom": -2.225, "energy_above_hull_meV_per_atom": 35, "band_gap_eV": 2.64, "gap_is_direct": false, "least_direct_gap_eV": 2.66, "density_g_per_cm3": 4.91, "volume_Å3_per_atom": 16.43, "magnetic_order": "antiferromagnetic", "kind_of_order_is_decided_in_this_method": false, "net_moment_μB_per_formula_unit": 0.0, "formation_energy_with_spin_orbit_eV_per_atom": -2.202, "band_gap_with_spin_orbit_eV": 2.63, "dimensions_of_bonding": 3, "is_polar": true, "nearest_neighbours_Å": {"Fe–F": 1.9, "Cu–F": 1.93, "Tl–F": 2.73}, "neighbours": {"Tl": "6 F (2 at 2.73, 2 at 2.80 and 2 at 2.83 Å) [TlF₆ octahedron, angles 77 to 110°]", "Cu": "6 F (2 at 1.93, 2 at 1.94 and 2 at 2.26 Å) [CuF₆ octahedron, uneven bonds, angles 75 to 97°]", "Fe": "6 F (2 at 1.90, 2 at 1.97 and 2 at 1.99 Å) [FeF₆ octahedron, angles 77 to 102°]", "F1": "1 Cu at 1.93 Å, 1 Fe at 1.99 Å (Cu–F–Fe 102°) and 1 Tl at 2.80 Å", "F2": "1 Fe at 1.90 Å, 1 Cu at 2.26 Å (Fe–F–Cu 96°) and 1 Tl at 2.73 Å", "F3": "1 Cu at 1.94 Å, 1 Fe at 1.97 Å (Cu–F–Fe 105°) and 1 Tl at 2.83 Å"}, "shortest_distances_of_other_pairs_Å": {"Cu–Fe": 3.04}, "lowest_mixture_of_other_formulas": [{"formula": "TlFeF4", "space_group": "C2/c", "share_of_atoms": 0.667, "formation_energy_eV_per_atom": -2.45, "structure_is_by_analogy": true}, {"formula": "CuF2", "space_group": "P2_1/c", "share_of_atoms": 0.333, "formation_energy_eV_per_atom": -1.878, "structure_is_from": "the Materials Project"}], "energy_above_that_mixture_meV_per_atom": 35}, "structure": {"cell": {"a": 5.477, "b": 9.012, "c": 5.996, "beta": 91.83}, "sites": [["Tl", "2a", 0, 0, 0], ["Cu", "2b", 0, 0.3275, 0.5], ["Fe", "2b", 0, 0.6648, 0.5], ["F", "4c", 0.1179, 0.4919, 0.6789], ["F", "4c", 0.1616, 0.7965, 0.7021], ["F", "4c", 0.1935, 0.1808, 0.6622]], "relaxed_in": "r²SCAN+U (U = 3 eV on Cu and 2.5 eV on Fe)", "before_relaxation": {"source": "a calculated one from the Alexandria database", "space_group": "C2", "cell": {"a": 5.614, "b": 9.164, "c": 5.915, "beta": 91.69}, "sites": [["Tl", "2a", 0, 0, 0], ["Cu", "2b", 0, 0.3272, 0.5], ["Fe", "2b", 0, 0.6635, 0.5], ["F", "4c", 0.1139, 0.4907, 0.6843], ["F", "4c", 0.1537, 0.7932, 0.71], ["F", "4c", 0.1927, 0.1799, 0.662]]}}, "notes_on_the_results": {"notes": ["Through its 6 F, Tl shares corners with 6 Cu and 6 Fe. Through its 6 F, Cu shares edges with 3 Fe, and corners with 6 Tl. Through its 6 F, Fe shares edges with 3 Cu, and corners with 6 Tl.", "The magnetic order is undecided, since the lowest states are too close to rank with confidence.", "The gap depends on the order: in r²SCAN+U and on the same k-points, another state, with a net moment of 4.0 μB per formula unit, has a gap that is 0.07 eV narrower.", "Occupations of the d shells' natural orbitals, out of 1 for each spin, with U = 3 eV on Cu and 2.5 eV on Fe: Cu, majority 1.00 × 2, 0.99 × 3 and minority 1.00 × 3, 0.99, 0.21; Fe, majority 0.99 × 5 and minority 0.21, 0.20, 0.10, 0.08, 0.07.", "The electrons with a U may settle in several states, and this is the lowest that a search found in this cell."]}, "run_times": {"relaxation_and_ground_state": ["The learned potential PET-OMat, first guess at the structure, which DFT may not use (9 atoms): 7 s on 4 vCPUs (AMD EPYC).", "Our DFT code, r²SCAN+U single point, 19 runs: from 7 s (9 atoms, 45 k-points, light settings) to 37 s (18 atoms, 24 k-points, spin-polarised, light settings) on 4 vCPUs (Intel Xeon), summing to 7.6 min.", "Our DFT code, r²SCAN+U single point, 4 runs (spin-polarised, light settings): from 9 s (18 atoms, 32 k-points) to 22 s (36 atoms, 16 k-points) on 16 vCPUs (Intel Xeon), summing to 64 s.", "Our DFT code, r²SCAN+U search for the lowest filling of the orbitals, 2 runs (spin-polarised, light settings): 37 s (18 atoms, 12 k-points) and 44 s (9 atoms, 3×3×3 k-mesh) on 4 vCPUs (Intel Xeon).", "Our DFT code, r²SCAN+U relaxation, 7 runs (spin-polarised): from 11 s (9 atoms, 60 k-points, 6 steps) to 39 s (18 atoms, 147 k-points, 2 steps) on 16 vCPUs (Intel Xeon), summing to 3.3 min.", "Our DFT code, r²SCAN+U single point with band energies, 4 runs (18 atoms, spin-polarised): from 15 s (24 k-points, bands at 14 k-points) to 54 s (147 k-points, bands at 80 k-points) on 16 vCPUs (Intel Xeon), summing to 2.8 min.", "Our DFT code, r²SCAN+U+SOC single point with band energies (18 atoms, 24 k-points, bands at 14 k-points): 36 s on 16 vCPUs (Intel Xeon).", "Together these used 2.7 vCPU-hours."]}}